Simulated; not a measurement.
{"formula": "Cr4Ge2CN", "space_group": "P-3m1", "property": "magnetic moments under pressure", "method": {"name": "r²SCAN, from cells of slightly less and more volume with the shape and atoms relaxed, at 0 K", "program": "dft", "known_error": "In our tests of r²SCAN on three strongly magnetic metals, the net moment's fall with pressure was within 12% of the measured one in two of them, but three times too small in YFe₂, and in 29 crystals whose d ln m/d ln V was 1 or more, another meta-GGA found no magnetic order in half, and typically differed by a factor of two in the rest."}, "notes": ["r²SCAN can give V, Cr or Mn moments that are too large, or that the real metal lacks, and may then make it far too soft. In one test, on ten metals in which a third or more of the atoms were of those elements and had at least 1 μB, three bulk moduli were 24 to 43% below the measured ones, and the rest within 18%.", "The remaining notes are on the crystal's structure and ground state.", "r²SCAN can give a metal moments that are too large, or that the real one lacks, and can choose the wrong order.", "r²SCAN's large moments on Cr made several metals' volumes over 5% too large in our tests."], "caution": "The crystal's structure or ground state is in some doubt; see the notes after the results.", "values": {"log_moment_slope_with_log_volume": 1.3, "hydrostatic_bulk_modulus_GPa": 155}, "structure": {"cell": {"a": 3.016, "c": 11.968}, "sites": [["Cr", "2d", "1/3", "2/3", 0.0858], ["Cr", "2d", "1/3", "2/3", 0.4136], ["Ge", "2d", "1/3", "2/3", 0.7522], ["C", "1a", 0, 0, 0], ["N", "1b", 0, 0, 0.5]], "relaxed_in": "r²SCAN", "starting_structure": "a calculated one, made by putting other elements into a structure from the Materials Project or the Crystallography Open Database and relaxing it with the learned potential PET-OMat"}, "ground_state": {"method": "r²SCAN", "program": "dft", "energy_above_hull_meV_per_atom": 45, "magnetic_order": "ferrimagnetic"}, "notes_on_the_results": {"notes": ["With 2% less and more volume (steps of 0.02 in ln V), and the shape and atoms relaxed, in the same magnetic order, the pressure changes by +3.27 and −2.94 GPa, which is a bulk modulus of 155 GPa. Each 1% of volume changes a by 0.30% and c by 0.40%.", "The integral of the spin density's size, which is 1.21 μB per atom, changes by −2.58% when squeezed and by +2.60% when stretched, so d ln m/d ln V is 1.30. The net moment changes by +0.005 and −0.019 μB per formula unit.", "The remaining notes are on the crystal's structure and ground state.", "In its magnetic order, a distortion shifts atoms by up to 0.05 Å, which is averaged out in the structure that is given."]}, "run_times": {"this_property": ["r²SCAN relaxation in a fixed cell, 5 runs (8 atoms, 1,152 k-points, spin-polarised): from 17 s (2 steps) to 64 s (6 steps) on 16 vCPUs (Intel Xeon), summing to 3.5 min."]}}